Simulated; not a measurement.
{"material": "amorphous Si₅₈Sr₃₅Ba₇ oxide", "nominal_atomic_percent": {"Ba": 2.71, "O": 61.24, "Si": 22.48, "Sr": 13.57}, "how_its_cells_were_made": "The learned potential PET-MAD-S 1.6 cooled 6 melts of about 99 atoms (starting temperature 3700 to 4300 K) at 82 to 95 K/ps, with its pressure corrected to DFT's, to 45% of their starting temperature, and then to 300 K in a few ps. VASP, in r²SCAN+rVV10 without spin, then relaxed each glass's atoms and volume at 0 K. Springs kept the hot anions from pairing. So fast a quench leaves more disorder than a real glass has, and the composition may really crystallise or unmix.", "cells": 6, "density": {"method": "The volume that VASP's r²SCAN+rVV10 gave after the learned potential's quench.", "known_error": "It was 4% from the measured density (root mean square) in 45 oxide glasses and dense films.", "g_per_cm3": 3.45}, "thermal_conductivity": {"method": "Calculated by the harmonic theory of Allen and Feldman, in r²SCAN+rVV10 without spin, by our plane-wave PAW DFT code. That relaxed each cell's atoms again at its volume, to 0.003 eV/Å, and found its force constants by perturbation theory, at 500 eV and Γ. They were interpolated to 4×4×4 wavevectors, with the long-ranged forces of the Born charges. A mode's diffusivity sums its couplings to the others by the heat flux, and we gave that sum's delta function a Gaussian's standard deviation of 1.2 meV, which is four spacings of the lower half of the modes. The modes have Bose–Einstein statistics, and the structure is frozen at every temperature. Anharmonicity, the long free paths of sound waves, any electrons' heat and a film's interfaces are left out.", "known_error": "It usually reads low, and it failed its check on films. For about 55 bulk oxide glasses at room temperature, it gave a median 0.8 of the measured value, and 0.65 to 1.1 for eight in ten. About a quarter of those were measured as diffusivities, which we multiplied by our own heat capacities. For 19 oxide and nitride films the median was 0.8 too, but that range was 0.5 to 1.6, and it predicted the changes between one laboratory's films no better than assuming none. In–Zn and In–Ga–Zn oxides read 0.45 to 0.75, and no oxide of Hf or Zr could be checked. Other temperatures are nearly unchecked, and the cold values can be much lower still, as Si₃N₄'s was at 100 K.", "numerical_tests": "In tests on three to fourteen oxide cells each, other k-points, a higher cutoff or HSE06 moved the value at 300 K by under 2%. Twice the atoms moved Al₂O₃'s by 2%, and SiO₂'s by −1 ± 8%. VASP's force constants, with our own sum, agreed within 3% in two cells.", "cautions": ["Some of these results are doubtful; see the notes after them."], "at_300_k_w_per_m_k": 0.56, "its_standard_error_over_the_cells": 0.02, "by_cell_at_300_k_w_per_m_k": {"1": 0.546, "2": 0.514, "3": 0.533, "4": 0.541, "5": 0.61, "6": 0.613}, "thermal_diffusivity_at_300_k_mm2_per_s": 0.303, "by_temperature_w_per_m_k": {"100 K": 0.347, "150 K": 0.433, "200 K": 0.489, "250 K": 0.529, "300 K": 0.56, "400 K": 0.603, "500 K": 0.63, "600 K": 0.648}, "notes_on_the_results": {"cautions": ["In cells 5 and 6, some interpolated modes away from Γ are imaginary, and are left out."]}}, "minimum_thermal_conductivity": {"method": "Cahill and Pohl's formula, for comparison, with the speeds of sound from Voigt's averages of VASP's r²SCAN+rVV10 elastic constants. For those a learned potential proposed how the ions follow a strain.", "known_error": "For about 75 oxides and nitrides, the value at 300 K was a median 1.0 times the measured one, and 0.7 to 1.6 for eight in ten. Such cells' Young's moduli average about a fifth under the measured ones, so the speeds are probably a tenth low.", "longitudinal_and_transverse_speeds_km_per_s": [4.57, 2.49], "at_300_k_w_per_m_k": 0.79, "at_high_temperature_w_per_m_k": 0.86}, "thermodynamics": {"method": "Our harmonic sums over the same r²SCAN+rVV10 modes of our DFT code, at constant volume.", "known_error": "They weren't checked against measurements. They leave out anharmonicity, expansion, the glass transition and the configurational entropy.", "heat_capacity_j_per_g_k": {"100 K": 0.243, "150 K": 0.344, "200 K": 0.422, "250 K": 0.484, "300 K": 0.534, "400 K": 0.608, "500 K": 0.657, "600 K": 0.689}, "vibrational_entropy_at_300_k_j_per_k_and_mole_of_atoms": 19.3, "zero_point_energy_mev_per_atom": 84.5}, "vibrations": {"method": "Our sums over the same harmonic r²SCAN+rVV10 modes and Allen–Feldman diffusivities of our DFT code, with the cells pooled. A participation ratio is 1 where all atoms share a mode's energy equally.", "known_error": "They weren't checked against measurements. In four cells of various glasses, VASP's wavenumbers agreed within about 5 cm⁻¹ (root mean square). So small a cell describes the lowest band poorly, and overstates a localised mode's participation ratio.", "columns": ["per cent of the modes", "their mean diffusivity in mm²/s", "per cent of the conductivity at 300 K", "their mean participation ratio at Γ", "per cent of the infrared intensity at Γ, by the Born charges of every cell"], "by_wavenumber_per_cm": {"0 to 100": [11.5, 0.58, 32.0, 0.23, 1.2], "100 to 200": [17.9, 0.386, 32.3, 0.35, 5.3], "200 to 300": [13.2, 0.221, 12.6, 0.38, 4.6], "300 to 400": [10.9, 0.186, 7.8, 0.35, 4.4], "400 to 500": [11.4, 0.214, 8.1, 0.38, 10.9], "500 to 600": [5.8, 0.14, 2.4, 0.3, 3.3], "600 to 700": [4.1, 0.098, 0.9, 0.21, 2.8], "700 to 800": [4.2, 0.106, 0.8, 0.19, 5.6], "800 to 900": [2.7, 0.047, 0.2, 0.08, 7.7], "900 to 1000": [8.0, 0.132, 1.1, 0.16, 27.9], "1000 to 1100": [8.3, 0.19, 1.3, 0.18, 22.1], "1100 to 1200": [2.0, 0.232, 0.3, 0.09, 4.1]}}, "dielectric_response": {"method": "Perturbation theory in r²SCAN+rVV10 by our DFT code, on a shifted 2×2×2 mesh, with the ions' part from the harmonic modes at Γ. One soft mode can dominate that part in a cell, so these are medians over every cell.", "known_error": "These weren't themselves checked against measurements. In 356 oxide cells both constants were a median 2% above those of a method in VASP, whose static constant erred by about 25% against measured oxides. That one was 1.6 to 1.8 times too high for five of nine films with much La or Zr, and only 0.4 to 0.6 of the four highest measured constants, those of Nb₂O₅, SrTa₂O₆, LaLuO₃ and a bismuth borate.", "electronic_dielectric_constant": 2.6, "static_dielectric_constant": 8.24, "mean_born_charges_e": {"Ba": 2.59, "O": -1.76, "Si": 3.01, "Sr": 2.41}}, "run_times": ["r²SCAN+rVV10 relaxation, perturbation theory with a field and Allen–Feldman sums in our DFT code, 6 runs (98 to 101 atoms): 375 to 542 s each on 16 vCPUs (AMD EPYC)."]}